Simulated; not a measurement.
{"formula": "La2Ag3Al4Sn", "space_group": "P-4m2", "property": "optical response and colour of a metal", "method": {"name": "r²SCAN", "program": "dft", "known_error": "In our tests on 21 metals, its reflectance near 633 nm missed the measured one by 4 percentage points in the median, but by 19 to 28 in copper, TiN and AuAl₂, and in an earlier test by 38 in VN."}, "notes": ["The spectrum is that of independent particles, without local fields or spin–orbit coupling. The free electrons' damping isn't calculated, but taken as 0.1 eV. The transitions between bands are smeared by 0.1 eV, and their lifetimes, which would smooth peaks and dips, are left out.", "A reflectance is a flat surface's at normal incidence, and the colour is that of its mirror reflection in daylight. They and ε are means over polarisations. The film is free-standing and has that mean ε, and the sunlight is AM1.5G. The sphere is far smaller than the wavelength, and a value for a range is a mean over photon energy.", "r²SCAN puts the filled d bands of Ag too high, so any transitions from them begin too low, in a true metal by some tenths of an eV. r²SCAN misplaces the f levels of La, so the transitions from or to them are unreliable.", "The lowest plasmon is taken as the first energy at which ε₁ rises through zero with an ε₂ under 2, or under 5 if that zero is sharp. The strongest peak of energy loss can lie far higher. Over 8 eV ε₁ often grazes zero, so the plasmon can be many eV wide, and another zero could have counted. Its energy hasn't been tested against measurement."], "values": {"unscreened_plasma_energy_of_free_electrons_eV": 4.33, "least_unscreened_plasma_energy_over_polarisations_eV": 2.98, "polarisation_of_plasmon_and_onset": "across c", "lowest_plasmon_eV": 12.34, "interband_onset_eV": null, "reflectance_percent": {"450 nm": 55, "550 nm": 54, "633 nm": 58, "650 nm": 59}, "permittivity_at_633_nm": {"ε1": -3.0, "ε2": 23}, "interband_ε2": {"0.5 eV": 45, "0.75 eV": 30, "1 eV": 22, "1.25 eV": 20, "1.5 eV": 22, "2 eV": 21, "3 eV": 13, "5 eV": 7.1}, "plasmonic_quality_−ε1/ε2_at_633_nm": 0.13, "colour_CIELAB": {"L*": 79, "a*": 2, "b*": 0, "C*": 2}, "sunlight_absorbed_by_an_opaque_piece_percent": 42, "daylight_through_a_10_nm_film_percent": 22, "width_of_hyperbolic_range_eV": 0.0, "absorption_of_a_small_sphere_in_water_um2_per_um3": {"400 to 700 nm": 15, "700 to 1350 nm": 6.0}, "mean_interband_ε2_from_800_to_2500_nm": 26}, "structure": {"cell": {"a": 4.453, "c": 11.025}, "sites": [["La", "2g", 0, 0.5, 0.2576], ["Ag", "1a", 0, 0, 0], ["Ag", "2g", 0, 0.5, 0.6252], ["Al", "1c", 0.5, 0.5, 0.5], ["Al", "1d", 0, 0, 0.5], ["Al", "2g", 0, 0.5, 0.8528], ["Sn", "1b", 0.5, 0.5, 0]], "relaxed_in": "r²SCAN", "starting_structure": "a calculated one from the Alexandria database"}, "ground_state": {"method": "r²SCAN", "program": "dft", "energy_above_hull_meV_per_atom": 54, "magnetic_order": "none"}, "notes_on_the_results": {"notes": ["The free electrons' plasma energy is 4.33 eV (4.9 across c and 3.0 along c). The plasmon is given for light polarised across c, where the crystal conducts best. That polarisation's ε₁ first rises through zero at 1.23 eV, but with an ε₂ of 21 that is too damped to count as a plasmon. The lowest zero that is sharp, or has little loss, is the plasmon at 12.34 eV.", "Up to 8 eV, the mean ε₂ of the transitions between bands has a local peak of 27 at 1.8 eV. For light polarised across c, the ε₂ of the transitions between bands is already over 1 at 0.3 eV, the lowest energy that is looked at, so no onset is given. A clear window, in which it stays under 1 just above the plasmon, is looked for only where the plasmon lies under 5 eV.", "At 633 nm, depending on the polarisation, it reflects 60% across c and 53% along c, a contrast of 7 points.", "The absorption of a small sphere of it in water has no strong, clear peak between 0.5 and 5 eV, but rises to 72 μm² per μm³ by 5 eV. The sphere's plasmon needs ε₁ near −3.5 and a small ε₂.", "From 2.10 eV to 2.51 eV, ε₁ is negative for one polarisation and positive for another, and that is the widest of several such stretches. But to count as hyperbolic it has to be larger in size than ε₂ in both, and no such range is 0.05 eV wide. Within that stretch it comes nearest at 2.32 eV, where ε is −2.1 + 20i across c and 1.0 + 16i along c."]}, "run_times": {"this_property": ["r²SCAN single point with independent-particle optics (10 atoms, 294 k-points, 147-point k-mesh for the optics, 140 bands, k·p interpolation between the k-points): 90 s on 4 vCPUs (AMD EPYC)."]}}